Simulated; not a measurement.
{"formula": "La3MgO", "space_group": "Pm-3m", "property": "surface energy and work function", "of": {"face": "(1 1 1)", "termination": "half a plane of O, with La3Mg at 1.47 Å beneath it as cut"}, "method": {"name": "r²SCAN+rVV10 on a slab", "program": "dft", "known_error": "In our r²SCAN tests, work functions were 0.2 eV too low on average and up to 0.7 (37 faces of 16 crystals), and five elements' mean surface energies within 21% of measurement; compounds' are untested."}, "notes": ["The surface stress is rough: in our test on one face of a metal, it went from 0.8 to 1.9 N/m with the mesh and the thickness.", "The cut leaves half of one plane on each side, and a face that ends in a whole plane can have very different values.", "The cut breaks 13.3 La–La (3.61 Å), 13.3 La–Mg (3.61 Å) and 6.7 La–O (2.55 Å) bonds per nm², for the two new faces together.", "The slab is bare and stoichiometric. A learned potential (PET-OMat) chose its cut and starting positions, from which r²SCAN+rVV10 relaxed it. A reconstruction may have been missed, and no other thickness was tried."], "values": {"surface_energy_J_per_m2": 1.1, "work_function_eV": 3.27, "tensile_surface_stress_averaged_over_directions_N_per_m": 0.0, "outer_atoms_move_out_from_slab_middle_A": {"O": -0.59}}, "structure": {"cell": {"a": 5.1}, "sites": [["La", "3c", 0, 0.5, 0.5], ["Mg", "1a", 0, 0, 0], ["O", "1b", 0.5, 0.5, 0.5]], "relaxed_in": "r²SCAN+rVV10", "starting_structure": "a calculated one from the Alexandria database", "slab": {"atoms": 50, "thickness_A": 14.7, "surface_cell": {"a": 7.21, "b": 12.49, "gamma": 90.0}}}, "ground_state": {"method": "r²SCAN+rVV10", "program": "dft", "energy_above_hull_meV_per_atom": 0, "magnetic_order": "none"}, "notes_on_the_results": {"notes": ["Another cut of this face gives 1.1 J/m², as the mean of its two sides."]}, "run_times": {"this_property": ["The learned potential PET-OMat, first guess at the structure, which DFT may not use (5 atoms): 9 s on 4 vCPUs (AMD EPYC).", "The learned potential PET-OMat, screening and relaxations of candidate slabs, 3 runs (at most 112 atoms): from 24 s (1 face) to 1.9 min (7 faces) on 16 vCPUs, summing to 3.5 min.", "r²SCAN+rVV10 relaxation in a fixed cell (15 atoms, 64 k-points, cell with vacuum, 5 steps): 57 s on 4 vCPUs (Intel Xeon 6975P-C).", "r²SCAN+rVV10 single point, 4 runs: from 10 s (5 atoms, 1,573 k-points) to 3.5 min (15 atoms, 121 k-points, cell with vacuum) on 4 vCPUs, summing to 8.0 min.", "r²SCAN+rVV10 relaxation in a fixed cell, 4 runs (cell with vacuum): from 33 s (25 atoms, 25 k-points, 4 steps) to 1.7 min (40 atoms, 20 k-points, 6 steps) on 16 vCPUs (AMD EPYC), summing to 4.0 min.", "r²SCAN+rVV10 single point, 4 runs (cell with vacuum): from 30 s (25 atoms, 64 k-points) to 1.7 min (50 atoms, 40 k-points) on 16 vCPUs (AMD EPYC), summing to 4.5 min.", "r²SCAN+rVV10 single point, 2 runs (5 atoms): 34 s (1,472 k-points) and 37 s (1,584 k-points) on 4 vCPUs (AMD EPYC).", "Together these used 3.9 vCPU-hours.", "These runs were for 5 cuts of its faces together."]}}